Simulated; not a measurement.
{"formula": "KGaGeS4", "space_group": "P2_1", "property": "electric field gradients and quadrupole couplings", "method": {"name": "r²SCAN+rVV10", "program": "dft", "known_error": "In our tests on 74 crystals, 83 quadrupole couplings of various elements lay typically 10% from the measured ones, and within 25% four times in five, though small ones can be far off."}, "notes": ["The gradients are for atoms at rest. Vzz is the tensor's principal value of largest size. A coupling is the size of eQVzz/h, for the isotope's tabulated quadrupole moment Q (Stone, IAEA, INDC(NDS)-0833, 2021). A site's number counts its element's sites in the structure's order.", "The remaining notes are on the crystal's structure and ground state.", "The gap in r²SCAN+rVV10 is typically 20 to 30% too narrow, by our tests."], "caution": "Some of these results are doubtful; see the notes after them.", "values": {"sites": {"K1": {"Vzz_1e21_V_per_m2": 0.88, "asymmetry": 0.86, "isotope": "39K", "quadrupole_coupling_size_MHz": 1.28, "highest_NQR_line_MHz": 0.712}, "K2": {"Vzz_1e21_V_per_m2": 0.76, "asymmetry": 0.72, "isotope": "39K", "quadrupole_coupling_size_MHz": 1.11, "highest_NQR_line_MHz": 0.603}, "Ga1": {"Vzz_1e21_V_per_m2": -3.64, "asymmetry": 0.19, "Vzz_axis": "towards a neighbouring S", "isotope": "69Ga", "quadrupole_coupling_size_MHz": 15.0, "highest_NQR_line_MHz": 7.57}, "Ga2": {"Vzz_1e21_V_per_m2": 4.86, "asymmetry": 1.0, "isotope": "69Ga", "quadrupole_coupling_size_MHz": 20.1, "highest_NQR_line_MHz": 11.6}, "Ge1": {"Vzz_1e21_V_per_m2": 2.42, "asymmetry": 0.87, "isotope": "73Ge", "quadrupole_coupling_size_MHz": 11.5, "highest_NQR_line_MHz": 1.79}, "Ge2": {"Vzz_1e21_V_per_m2": 2.72, "asymmetry": 0.51, "isotope": "73Ge", "quadrupole_coupling_size_MHz": 12.9, "highest_NQR_line_MHz": 2.1}, "S1": {"Vzz_1e21_V_per_m2": -13.5, "asymmetry": 0.79, "isotope": "33S", "quadrupole_coupling_size_MHz": 22.7, "highest_NQR_line_MHz": 12.5}, "S2": {"Vzz_1e21_V_per_m2": -14.1, "asymmetry": 0.94, "isotope": "33S", "quadrupole_coupling_size_MHz": 23.7, "highest_NQR_line_MHz": 13.5}, "S3": {"Vzz_1e21_V_per_m2": -12.3, "asymmetry": 0.49, "isotope": "33S", "quadrupole_coupling_size_MHz": 20.7, "highest_NQR_line_MHz": 10.7}, "S4": {"Vzz_1e21_V_per_m2": -13.6, "asymmetry": 0.9, "isotope": "33S", "quadrupole_coupling_size_MHz": 22.9, "highest_NQR_line_MHz": 12.9}, "S5": {"Vzz_1e21_V_per_m2": -17.1, "asymmetry": 0.53, "isotope": "33S", "quadrupole_coupling_size_MHz": 28.7, "highest_NQR_line_MHz": 15.0}, "S6": {"Vzz_1e21_V_per_m2": -13.4, "asymmetry": 0.95, "isotope": "33S", "quadrupole_coupling_size_MHz": 22.5, "highest_NQR_line_MHz": 12.8}, "S7": {"Vzz_1e21_V_per_m2": -14.0, "asymmetry": 0.85, "isotope": "33S", "quadrupole_coupling_size_MHz": 23.5, "highest_NQR_line_MHz": 13.1}, "S8": {"Vzz_1e21_V_per_m2": -13.6, "asymmetry": 0.88, "isotope": "33S", "quadrupole_coupling_size_MHz": 22.8, "highest_NQR_line_MHz": 12.8}}}, "structure": {"cell": {"a": 6.853, "b": 15.966, "c": 7.116, "beta": 111.89}, "sites": [["K", "2a", 0.0076, 0, 0.1745], ["K", "2a", 0.4709, 0.7909, 0.8149], ["Ga", "2a", 0.0993, 0.6713, 0.2852], ["Ga", "2a", 0.3463, 0.4813, 0.4809], ["Ge", "2a", 0.168, 0.3173, 0.5336], ["Ge", "2a", 0.4051, 0.12, 0.734], ["S", "2a", 0.0989, 0.3935, 0.2552], ["S", "2a", 0.1039, 0.8095, 0.3717], ["S", "2a", 0.2351, 0.5992, 0.573], ["S", "2a", 0.2291, 0.1344, 0.9355], ["S", "2a", 0.2709, 0.1954, 0.4476], ["S", "2a", 0.2748, 0.6602, 0.0705], ["S", "2a", 0.378, 0.9896, 0.6233], ["S", "2a", 0.4226, 0.392, 0.7569]], "relaxed_in": "r²SCAN+rVV10", "starting_structure": "a calculated one from the Materials Project"}, "ground_state": {"method": "r²SCAN+rVV10", "program": "dft", "energy_above_hull_meV_per_atom": 0, "magnetic_order": "none"}, "notes_on_the_results": {"notes": ["By Löwdin's projections, Ga1's p orbital along the axis of Vzz holds 0.59 electrons, and the two across it 0.56 each on average; Ga2's p orbital along the axis of Vzz holds 0.53 electrons, and the two across it 0.58 each on average. These counts move charge from anions to cations, so they compare only between sites with like neighbours, and to about 0.03 electron. In our tests an imbalance of under 0.2 electron followed the gradient poorly.", "Where the asymmetry is near 1, Vzz's sign and axis say little."]}, "run_times": {"this_property": ["r²SCAN+rVV10 single point with electric field gradients (28 atoms, 60 k-points): 55 s on 16 vCPUs (Intel Xeon).", "r²SCAN+rVV10 single point (28 atoms, 60 k-points): 66 s on 16 vCPUs (Intel Xeon).", "Together these used 32 vCPU-minutes."]}}